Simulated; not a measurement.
{"formula": "Cu2WS4", "space_group": "I-42m", "property": "piezoelectric response", "method": {"name": "r²SCAN+rVV10, from the Berry phases and stresses of strained cells, the Born charges and the vibrations at Γ, at 0 K, with the response to a field in r²SCAN", "program": "dft", "known_error": "In our tests of r²SCAN on three crystals like wurtzite, d₃₃ was 2 to 20% from the measured one, and a soft crystal's coefficients, or those whose electrons' and atoms' parts largely cancel, can be much further off."}, "notes": ["The coefficients are the independent ones of one domain, in Voigt's notation, with x along a and y in the plane of a and b. e is for a held strain, and d for a free crystal.", "The values leave out spin–orbit coupling.", "The remaining notes are on the crystal's structure and ground state.", "r²SCAN+rVV10 puts Cu's and Ag's filled d levels too high, so such a compound's gap is typically 0.6 to 1.1 eV too narrow, and can close."], "caution": "Some of these results are doubtful; see the notes after them.", "structure": {"cell": {"a": 5.393, "c": 10.119}, "sites": [["Cu", "4c", 0, 0.5, 0], ["W", "2a", 0, 0, 0], ["S", "8i", 0.239, 0.239, 0.1274]], "relaxed_in": "r²SCAN+rVV10", "starting_structure": "a measured one from the Crystallography Open Database"}, "values": {"largest_longitudinal_e_C_per_m2": 0.02, "largest_longitudinal_d_pC_per_N": 1.0, "largest_shear_d_pC_per_N": 3.3, "size_of_hydrostatic_d_pC_per_N": 0.0, "largest_longitudinal_g_mV_m_per_N": 17.9, "largest_thickness_coupling_k2_percent": 0.0, "largest_shear_thickness_coupling_k2_percent": 0.2, "largest_clamped_film_e31f_C_per_m2": 0.05, "largest_harvesting_figure_GPa": 0.0, "e_C_per_m2": {"e14": -0.04, "e36": 0.03}, "d_pC_per_N": {"d14": -3.3, "d36": 1.2}, "elastic_constants_GPa": {"C11": 122, "C12": 14.4, "C13": 12.6, "C33": 27.9, "C44": 12.8, "C66": 23.4}}, "ground_state": {"method": "r²SCAN+rVV10", "program": "dft", "energy_above_hull_meV_per_atom": 39, "magnetic_order": "none"}, "notes_on_the_results": {"notes": ["The longitudinal e is largest in size along (x, y, z) = (0.58, 0.58, 0.58), at −0.02 C/m². Of that, −0.30 comes from the electrons with the atoms held, and +0.28 from the atoms' shifts, which follow the vibration at 444 cm⁻¹ (81% S and 17% W, by kinetic energy).", "A plate's most nearly longitudinal thickness vibration has a coupling k² of under 0.1%, however the plate is cut. A shear thickness vibration's k² is up to 0.2%, with the normal along the lattice's [110]. Its motion is along (x, y, z) = (0.00, 0.00, 1.00), with an e of 0.04 C/m² in size and a stiffness at zero field of 12.8 GPa. The static permittivity along that normal is 7.5.", "In a film that its substrate holds in the plane, the transverse coefficient e₃₁,f, which is the charge on its faces for a stretch in the plane, is up to 0.05 C/m² in size, with the film's normal along (x, y, z) = (0.21, 0.81, 0.54). The harvesting figure e₃₁,f²/ε is under 0.1 GPa.", "In size, the largest longitudinal d is 1.0 pC/N, along (x, y, z) = (0.58, 0.58, 0.58). The largest voltage coefficient g of a plate with electrodes on its faces, which is d over the free crystal's permittivity, both along its normal, is 17.9 mV m/N, along (x, y, z) = (0.55, 0.55, 0.63). The largest shear coefficient of any cut is 3.3 pC/N in size, with the field along a, and the shear in the plane normal to the field. The crystal isn't polar, so an equal pressure on all sides gives no polarisation.", "No total e here reaches 0.1 C/m², and two programs' values can differ by 0.02 C/m², so e and the figures that follow from it are rough."]}, "run_times": {"this_property": ["r²SCAN+rVV10 finite-difference Γ-point phonons with their ground state (7 atoms, 5×5×5 k-mesh): 21 s on 16 vCPUs (AMD EPYC).", "r²SCAN DFPT permittivity and Born charges with their ground state (7 atoms, 5×5×5 k-mesh, further k-points of its own for the field's response): 41 s on 4 vCPUs (Intel Xeon).", "r²SCAN+rVV10 single point with Berry-phase polarisation, 5 runs (7 atoms, 6×6×6 k-mesh): 38 to 64 s each on 4 vCPUs (AMD EPYC), summing to 4.1 min.", "Together these used 25 vCPU-minutes."]}}